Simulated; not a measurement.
{"formula": "LiCoO2", "space_group": "R-3m", "property": "the electronic and static permittivities, Born charges and optical vibrations at Γ", "method": {"name": "the dielectric response, starting from the crystal as relaxed in LDA", "program": "our DFT code", "run_in": "LDA", "as_run": ["Our DFT code calculated the response to a field and the vibrations at Γ by perturbation theory in LDA, for the relaxed crystal."], "by_quantity": ["birefringence: LDA, of the electrons alone, at long wavelengths; in size", "refractive index: LDA, of the electrons alone, at long wavelengths"], "in_general": "Perturbation theory gives the electronic permittivity and, except in most magnets, the Born charges. Where it can't take the ground state's functional, another stands in. Harmonic vibrations give the ions' part. Against measurements, r²SCAN's electronic permittivity was typically 5% off (HSE06's 2%), at worst 31% high or 66% low, and the top frequency 3%. Across 120 crystals, r²SCAN's static permittivity was typically 4% off below 20, and 21% above. Our DFT code gives the electrons' response and force constants. A repeat uses VASP. Our own scripts take slopes where runs give only forces or Berry phases, impose symmetry and sum rules, find the modes, and apply Gonze and Lee's formulas.", "caveats": ["In our tests r²SCAN's ε∞ was 7% above measurement in GaAs, but 29% in Cu₂O, whose band edge has d states."]}, "notes": ["Our DFT code calculated the response to a field and the vibrations at Γ by perturbation theory in LDA, for the relaxed crystal."], "caution": "Some of these results are doubtful; see the notes after them.", "structure": {"cell": {"a": 2.786, "c": 13.542}, "sites": [["Li", "3a", 0, 0, 0], ["Co", "3b", 0, 0, 0.5], ["O", "6c", 0, 0, 0.2395]], "relaxed_in": "LDA", "starting_structure": "a measured one from the Crystallography Open Database"}, "values": {"electronic_permittivity": 9.01, "static_permittivity": 16.4, "refractive_index": 3.001, "birefringence": 1.089, "lowest_optical_vibration_at_Γ_in_cm⁻¹": 249, "highest_vibration_at_Γ_without_the_longitudinal_shift_in_cm⁻¹": 604, "highest_vibration_at_Γ_with_the_longitudinal_shift_in_cm⁻¹": 644}, "notes_on_the_results": {"notes": ["Electronic permittivity ε∞, with the ions held: 11.02 in the plane of a and b and 4.98 along c, with a mean of 9.01. Well below the gap and above the vibrations, the mean gives a refractive index of 3.001, and the birefringence is 1.089, with the lower index for a field along c. In LDA, whose gaps are usually too narrow, the least direct gap is only 1.03 eV, so the index and the figures that follow from it may be too large. In our tests r²SCAN's ε∞ was 7% above measurement in GaAs, but 29% in Cu₂O, whose band edge has d states.", "Born charges in e, as means over directions: Li +1.36 (principal values +1.18, +1.18 and +1.70), Co +2.12 (principal values +0.95, +2.70 and +2.70), O −1.74 (principal values −1.94, −1.94 and −1.33).", "Static permittivity, with the ions free and the cell held: 19.0 in the plane of a and b and 11.2 along c, with a mean of 16.4. Of the 7.40 that the ions add to the mean, 3.24 comes from the vibration at 249 cm⁻¹ (kinetic energy 93% Li), 2.08 from that at 563 cm⁻¹ (66% O and 34% Co) and 1.96 from that at 404 cm⁻¹ (86% Li and 14% O). The polar vibrations' mean frequency, weighted by what each adds and taken over inverse squares, is 322 cm⁻¹.", "Optical vibrations at Γ, without the longitudinal shift, in cm⁻¹: 249* (×2), 404*, 486 (×2), 538*, 563* (×2), 604. Those marked * are infrared-active. The lowest one's kinetic energy is 93% Li, and the highest one's 100% O. With the field that a long polar wave brings, the highest frequency in any direction is 644 cm⁻¹, and that vibration's kinetic energy is 67% O and 29% Co."], "on_the_method": {"caveats": ["In LDA, whose gaps are usually too narrow, the least direct gap is only 1.03 eV, so the index and the figures that follow from it may be too large."]}}, "run_times": {"this_calculation": ["Our DFT code, LDA DFPT Γ-point phonons, permittivity and Born charges with their ground state (4 atoms, 864 k-points, 864-point k-mesh for the field's response in a reduced basis): 60 s on 4 vCPUs (Intel Xeon)."]}}